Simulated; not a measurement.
{"formula": "Na4NiI6F", "space_group": "Cm", "property": "magnetic ground state among collinear orders", "method": {"name": "r²SCAN+U+rVV10 (U = 2.4 eV on Ni)", "program": "dft", "known_error": "On oxides and halides with a U in our tests, it told rightly whether a magnet has a net moment or is an antiferromagnet in 158 of 184, missed measured ordered moments by 0.3 μB on average, and gave an order to 10 of 11 that really have none. Its competing phases and elements may have used any of our builds. Put on one zero, their energies agreed within 0.13 meV per atom in nine of ten, but about one magnetic run in fifty ended in another state."}, "notes": ["The moments are spins alone, and a site's is that within a sphere whose radius is about 0.4 of its atom's shortest bond.", "A label such as Ni2 counts that element's sites, in the structure's order.", "The values with spin–orbit coupling rest on a further run, with no atom moved and the spins started along c. All the others leave it out.", "In our tests on five chlorides and bromides, the gap in r²SCAN with a U was up to 1.5 eV too narrow. We have tested no fluoride, whose gap may be several eV too narrow.", "With spin–orbit coupling a gap in r²SCAN+U+rVV10 is usually too narrow, so it needn't be nearer the real one than the gap without."], "caution": "Some of these results are doubtful; see the notes after them.", "structure": {"cell": {"a": 12.165, "b": 10.226, "c": 12.757, "beta": 106.69}, "sites": [["Na", "2a", 0, 0, 0], ["Na", "2a", 0.1349, 0, 0.3608], ["Na", "2a", 0.4065, 0, 0.5207], ["Na", "2a", 0.691, 0, 0.857], ["Na", "4b", 0.2093, 0.1756, 0.6258], ["Na", "4b", 0.2763, 0.3221, 0.096], ["Ni", "2a", 0.3361, 0, 0.9718], ["Ni", "2a", 0.7839, 0, 0.4551], ["I", "2a", 0.2524, 0, 0.164], ["I", "2a", 0.4309, 0, 0.8046], ["I", "2a", 0.6688, 0, 0.6146], ["I", "2a", 0.8788, 0, 0.2877], ["I", "4b", 0.0031, 0.3121, 0.0803], ["I", "4b", 0.1208, 0.3108, 0.3477], ["I", "4b", 0.1791, 0.1864, 0.8706], ["I", "4b", 0.4242, 0.3055, 0.563], ["F", "2a", 0.2296, 0, 0.5318], ["F", "2a", 0.8211, 0, 0.0099]], "relaxed_in": "r²SCAN+U+rVV10 (U = 2.4 eV on Ni)", "starting_structure": "a calculated one, made by putting other elements into a structure from the Materials Project or the Crystallography Open Database and relaxing it with the learned potential PET-OMat"}, "values": {"magnetic_order": "antiferromagnetic", "kind_of_order_is_decided_in_this_method": true, "net_moment_μB_per_formula_unit": 0.0, "site_moments_μB": {"Ni2": [1.52, -1.52], "Ni1": [1.54, -1.54], "I5": [0.21, -0.21], "I7": [0.05, -0.05], "I6": [0.24, -0.24], "I1": [0.03, -0.03], "I4": [0.04, -0.04]}, "with_spin_orbit": {"sizes_of_spin_moments_μB": {"Ni": 1.52, "I": {"from": 0.0, "to": 0.21}}}, "without_it_on_the_same_k_points": {"sizes_of_spin_moments_μB": {"Ni": 1.53, "I": {"from": 0.01, "to": 0.24}}}}, "ground_state": {"method": "r²SCAN+U+rVV10", "program": "dft", "energy_above_hull_meV_per_atom": 150}, "notes_on_the_results": {"notes": ["By their coarse meshes of k-points, the list's energies can be several meV off.", "The runs in the list of orders had another structure, spin state or filling of the orbitals than the ground state, so their energies don't measure the coupling of its spins.", "The crystal's relaxation began in space group F-43m with 12 atoms in the primitive cell, and didn't keep that symmetry.", "Spins are parallel out to 6.96 Å, and opposed in all of the Ni1–Ni1 pairs at 7.95 Å and in all of the Ni1–Ni2 pairs at 7.95 Å. With its spins parallel, the net moment is 1.00 μB per formula unit, which counts the spin outside the spheres too.", "This is the lowest state found from 14 collinear starts. The list's distances and energies, per Ni, are from rougher runs with fewer k-points, on one structure from earlier in the search, far from the final one. With the two compared states relaxed and with the full k-points, this state lies 2.9 meV per Ni below parallel spins. The list leaves out further states, from +32 up.", "This order ends lower than in the list, after a relaxation that shifts atoms by up to 0.62 Å.", "Parallel spins gain 69 meV per Ni by a distortion that changes the crystal's symmetry, to which an opposed order led, and the comparison allows for that.", "The ground state's band edges weren't searched for again with spin–orbit coupling, so its gap with that may be too wide."]}}